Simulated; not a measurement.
{"fragment": "H", "formula": "H", "face": "ε-TaN(10-11)", "about": "Part of a network of reactions for the thermal atomic layer deposition of TaN on itself. The slab was cut from the crystal at rev-vdW-DF2's lattice (a = 5.210, c = 2.913 Å), and is 9.2 Å thick, with its lowest 58% of atoms held and N outermost. In rev-vdW-DF2 it had the lowest surface energy of 12 endings with the film's own formula, of 4 low-index faces that aren't polar, each in its smallest cell. In rev-vdW-DF2's tests of this slab with Cl, CO and an adatom, a finer k-mesh than the energies' moved an energy of adsorption by up to 0.02 eV (0.7%), a wider cell (where the site was the same) by 0.006 eV (0.3%), and more held layers by 0.03 eV (1.1%), where the percentages are of those energies' mean size. Vibrations are taken on a rigid slab, so by the reduced mass the stretch of a bond to one of its N, other than H's, can be a quarter or more too low. The film is taken to be this form of the crystal, though it may grow in another, or be amorphous.", "method": "Plane-wave PAW DFT. rev-vdW-DF2 made the structures and vibrations, from starts that learned potentials proposed, and r²SCAN+rVV10, optB88-vdW and RPBE are single points on those structures. optB88-vdW is close kin to rev-vdW-DF2, so their agreement shows little, and RPBE has no dispersion, so it binds large fragments too weakly. A star marks what is adsorbed. Each fragment is alone in its cell on a clean face, where a film that grows is crowded and rough. Energies are electronic, with no zero-point energy unless they say so. The slab is Ta48N48, with its lowest 56 atoms held, in a cell of 1.12 nm² by 22.5 Å, with a dipole correction. Its k-mesh is 2×2 shifted for structures and 3×3 shifted for energies, which are extrapolated from a Gaussian smearing of 0.2 eV. Each energy had a search for lower electronic states. rev-vdW-DF2's also tested for a magnet, and the other methods have spin only where it found one. Free molecules and solids were relaxed in rev-vdW-DF2 too, in cells and meshes of their own, and each method has one cutoff for them and the slab. Atoms count as bonded within 1.22 times the sum of their covalent radii plus 0.1 Å, and hollows of different stacking aren't told apart. Wavenumbers are with the slab held still, so by the reduced mass the stretch of a bond to one of its atoms is too low, by up to about half where that atom is much the lighter.", "search": "The learned potential PET-MAD relaxed 32 starts, which were made by docking it at random sites. Another learned potential relaxed 48 more starts. DFT relaxed 2 of the proposed structures.", "known_errors": ["Against 9 binding energies of H, O and small molecules on Ru, Rh and Ir, derived from measurements, the mean absolute error was 0.33 eV (29% of the mean size) in rev-vdW-DF2, 0.49 (43%) in r²SCAN+rVV10, 0.33 (29%) in optB88-vdW and 0.29 (25%) in RPBE. In rev-vdW-DF2, all of them were too strong. RPBE's error is mostly that of NH₃ and two alkanes, which it binds too weakly or not at all. In rev-vdW-DF2, 7 differences between them of over 0.2 eV (0.61 on average) were 25% off, and 100% had the right sign. So rev-vdW-DF2 missed our pass mark (0.2 eV and 25%, with differences under 50% off and 85% right in sign). Trends between faces are barely tested. No measured case had a halogen, a precursor or a large ligand, or was on Mo or a compound.", "A random 75 early fragments were searched again, about three times as hard and from another seed. In rev-vdW-DF2 that found a state over 0.1 eV lower (3% of a mean formation energy) in 6 of them, by at most 0.8 eV. The larger ones among them had had about 50 to 65 starts on PET-MAD, where later ones have 112."], "formation_energy_eV": {"reaction": "0.5 H2(g) → H*", "rev-vdW-DF2": -0.96, "r²SCAN+rVV10": -1.04, "optB88-vdW": -0.95, "RPBE": -0.8, "range": "0.24 eV, 26% of their mean size (0.09 eV without RPBE)", "signs": "agree"}, "in_rev-vdW-DF2": {"bonded": "H to 2 Ta", "bonds_to_the_slab_Å": {"H1–Ta(s)": [1.94, 1.94]}, "bader_charge_e": -0.52, "work_function_eV": {"clean": 4.28, "with_it": 4.27}, "d_band_centre_of_the_bonded_atoms_when_clean_eV": 0.93, "largest_move_of_a_slab_atom_Å": 0.04, "wavenumbers_cm-1": "617 1225 1359", "poses_and_their_eV_above_it_on_the_structures_mesh": [["H to 2 Ta", 0.0], ["H to 2 Ta", 0.13]], "structure_Å": "H1 0.00 0.00 0.30; Ta(s) 0.44 -1.12 -1.23; Ta(s) -0.82 1.54 -0.55"}, "run_times": ["a search for a fragment's poses with the learned potential PET-MAD (97 atoms): 45 s on 16 vCPUs (AMD EPYC).", "relaxations with a learned potential, and not DFT (97 atoms): 4 s on one shared H100.", "rev-vdW-DF2 relaxation of a slab, 3 runs (96 to 97 atoms): 72 to 184 s each on 16 vCPUs (AMD EPYC, Intel Xeon).", "rev-vdW-DF2 single point on a slab, with a search for lower electronic states, 3 runs (96 to 97 atoms): 37 to 620 s each on 16 vCPUs (AMD EPYC, Intel Xeon).", "r²SCAN+rVV10 single point on a slab, with a search for lower electronic states, 2 runs (96 to 97 atoms): 242 to 267 s each on 16 vCPUs (AMD EPYC, Intel Xeon).", "optB88-vdW single point on a slab, with a search for lower electronic states, 2 runs (96 to 97 atoms): 66 to 74 s each on 16 vCPUs (AMD EPYC).", "RPBE single point on a slab, with a search for lower electronic states, 2 runs (96 to 97 atoms): 85 to 101 s each on 16 vCPUs (AMD EPYC, Intel Xeon).", "rev-vdW-DF2 force constants of an adsorbate by finite differences in the DFT code (97 atoms): 386 s on 16 vCPUs (Intel Xeon)."]}